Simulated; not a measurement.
{"step": "Al(iPr-amd)Cl* → Al(iPr-amd)* + Cl*", "abbreviations": {"iPr-amd": "N,N'-diisopropylacetamidinate, C8H17N2"}, "face": "θ-CuAl₂(101)", "about": "Part of a network of reactions for the thermal atomic layer deposition of CuAl2 on itself. The slab was cut from the crystal at rev-vdW-DF2's lattice (a = 6.044, c = 4.870 Å), and is 6.3 Å thick, with its lowest 42% of atoms held and Al and Cu outermost. In rev-vdW-DF2 its surface energy is 20% above that of the lowest face that was tried, (001), at chemical potentials midway between those of the film's equilibria with its two neighbouring solids. In rev-vdW-DF2's tests of this slab with Cl, CO and an adatom, a finer k-mesh than the energies' moved an energy of adsorption by up to 0.03 eV (2.5%), a wider cell (where the site was the same) by 0.01 eV (1.1%), and more held layers by 0.11 eV (10.4%), where the percentages are of those energies' mean size. By rev-vdW-DF2's static energies this ending would take up more Al even at the film's Al-poor limit, so a lone fragment here binds to a face that would probably be partly covered. The film is taken to be this form of the crystal, though it may grow in another, or be amorphous.", "method": "Plane-wave PAW DFT in our DFT code. rev-vdW-DF2 made the structures and vibrations, from starts that learned potentials proposed, and r²SCAN+rVV10, optB88-vdW and RPBE are single points on those structures. optB88-vdW is close kin to rev-vdW-DF2, so their agreement shows little, and RPBE has no dispersion, so it binds large fragments too weakly. A star marks what is adsorbed. Each fragment is alone in its cell on a clean face, where a film that grows is crowded and rough. Energies are electronic, with no zero-point energy unless they say so. The slab is Al64Cu32, with its lowest 40 atoms held, in a cell of 1.88 nm² by 25 Å, with a dipole correction. Its k-mesh is 2×2 shifted for structures and 2×2 shifted for energies, which are extrapolated from a Gaussian smearing of 0.2 eV. Each energy had a search for lower electronic states. rev-vdW-DF2's also tested for a magnet, and the other methods have spin only where it found one. Wavenumbers are with the slab held still, so by the reduced mass the stretch of a bond to one of its atoms is too low, by up to about half where that atom is much the lighter. Reactants and products are each at their lowest found, and apart, from runs that aren't among those timed here. Atoms count as bonded within 1.22 times the sum of their covalent radii plus 0.1 Å, and hollows of different stacking aren't told apart.", "search": "The learned potential PET-MAD began 18 scans and 40 guesses with the bonds half made, and refined the lowest, which it also tried at 24 other places. Another learned potential climbed from 32 copies of the lowest tops. DFT tried 4 of the lowest paths, and a lower one may exist. Moves between sites and conformers are taken to be faster than the step. One calculator jumped between all these structures, which is the likely cause of any warning on its trajectory's energy.", "known_errors": ["Against 15 barriers of small molecules on Ru, Rh, Ir and NiAl, derived from measurements (three are those of functionals that match molecular beams, one of them RPBE), the mean absolute error was 0.41 eV (46% of the mean size) in rev-vdW-DF2, 0.50 (55%) in r²SCAN+rVV10, 0.35 (39%) in optB88-vdW and 0.16 (18%) in RPBE. On average rev-vdW-DF2 put the 7 from the gas 0.56 eV (77%) too low, the 5 splittings on the surface 0.29 eV (31%) too low and the 3 recombinations 0.28 eV (22%) too high. In rev-vdW-DF2, 29 differences between them of over 0.2 eV (0.87 on average) were 58% off, and 86% had the right sign. So rev-vdW-DF2 missed our pass mark (0.2 eV and 25%, with differences under 50% off and 85% right in sign). RPBE met it. Trends between faces are barely tested. No measured case had a halogen, a precursor or a large ligand, or was on Mo or a silicide.", "In all 26 whole reactions that were checked against tabulated enthalpies (of metal halides, carbonyls and RuO₄), all four methods put the way from the gaseous precursor to the film too far uphill, by a mean 1.6 to 1.9 eV a molecule (47% to 57% of the mean size). Their spread doesn't show this error, and how it's shared among the steps is unknown.", "A random 162 steps were searched again on PET-MAD alone, about three times as hard and from another seed. In rev-vdW-DF2 its top was over 0.1 eV lower (about 14% of a typical barrier) in 24, and that much higher in 11. Only 10 of the lower ones were converged saddles that lead to the products, and those were at most 0.5 eV lower.", "As a test of the program alone, VASP made r²SCAN+rVV10 single points on the same structures for 1099 steps of smaller fragments without spin. Its barriers differed from our DFT code's by a mean 0.004 eV (0.6% of their mean size), and by at most 0.03."], "outcome": "The top is a saddle that was converged on DFT's forces, with a negative curvature along its mode. DFT relaxations from its two sides gave the structures before and after it. Those could stop at 0.05 eV/Å, so either may be a shelf and no true minimum.", "top_above_the_reactants_eV": {"rev-vdW-DF2": 0.3, "r²SCAN+rVV10": 0.31, "optB88-vdW": 0.29, "RPBE": -0.22, "range": "0.53 eV, 189% of their mean size (0.02 eV without RPBE)"}, "reaction_energy_eV": {"rev-vdW-DF2": 0.28, "r²SCAN+rVV10": 0.37, "optB88-vdW": 0.34, "RPBE": -0.2, "range": "0.57 eV, 192% of their mean size (0.09 eV without RPBE)", "signs": "differ, but only by RPBE's"}, "rates": {"about": "By transition-state theory, at kT/h over the highest in free energy of the top and the two sides, with no tunnelling, diffusion or count of equivalent paths. Where two fragments meet, a constant is per site, and is to be multiplied by both coverages. The adsorbate's atoms vibrate harmonically on a rigid slab, with imaginary modes and those under 50 cm⁻¹ raised to that, which understates the entropy of what is loosely bound.", "°C": [200, 300, 400], "forward": {"rev-vdW-DF2_zero_point_change_to_the_top_eV": 0.0, "rev-vdW-DF2_prefactor_over_the_top_at_300_°C_per_s": "6.3e+13", "log10_rate_constant_per_s": {"rev-vdW-DF2": [10.6, 11.2, 11.6], "r²SCAN+rVV10": [10.1, 10.9, 11.4], "optB88-vdW": [10.3, 11.1, 11.6], "RPBE": [13.0, 13.1, 13.1], "range": [2.9, 2.2, 1.7], "range_without_RPBE": [0.5, 0.3, 0.2]}}, "backward": {"rev-vdW-DF2_zero_point_change_to_the_top_eV": 0.01, "rev-vdW-DF2_prefactor_over_the_top_at_300_°C_per_s": "7.2e+12", "log10_rate_constant_per_s": {"rev-vdW-DF2": [12.6, 12.6, 12.7], "r²SCAN+rVV10": [13.0, 13.1, 13.1], "optB88-vdW": [13.0, 13.1, 13.1], "RPBE": [9.8, 10.3, 10.6], "range": [3.2, 2.8, 2.5], "range_without_RPBE": [0.4, 0.5, 0.4]}}}, "in_rev-vdW-DF2": {"apart": {"Al(iPr-amd)Cl*": "Al to 1 Al and 1 Cu; N to 1 Al", "Al(iPr-amd)*": "Al to 3 Al and 1 Cu", "Cl*": "Cl to 1 Al and 1 Cu"}, "along_the_path": {"before": {"eV_against_the_top_on_the_structures_mesh": -0.15, "parting_Al1–Cl29_Å": 2.34, "bonded": "Al to 1 Al and 1 Cu; Cl to 1 Al"}, "top": {"eV_against_the_top_on_the_structures_mesh": 0.0, "parting_Al1–Cl29_Å": 3.11, "bonded": "Al to 1 Al and 1 Cu; Cl to 1 Al"}, "after": {"eV_against_the_top_on_the_structures_mesh": -0.06, "parting_Al1–Cl29_Å": 3.91, "bonded": "Al to 1 Al and 1 Cu; Cl to 1 Al"}}, "at_the_top": {"bonds_to_the_slab_Å": {"Al1–Cu(s)": [2.27], "Al1–Al(s)": [2.9], "Cl29–Al(s)": [2.21]}, "own_bonds_Å": {"Al1–C6": 2.33, "C2–C6": 1.5, "Al1–N7": 1.91, "C6–N7": 1.34, "N7–C8": 1.46, "C8–C10": 1.53, "C8–C14": 1.53, "Al1–N18": 1.9, "C6–N18": 1.34, "N18–C19": 1.46, "C19–C21": 1.53, "C19–C25": 1.53}, "bader_charge_e": 0.16, "bader_charges_e": {"Al1": 1.85, "C2": 0.02, "C6": 0.97, "N7": -1.38, "C8": 0.39, "C10": 0.02, "C14": 0.02, "N18": -1.38, "C19": 0.38, "C21": 0.02, "C25": 0.02, "Cl29": -0.83}, "work_function_eV": {"clean": 4.58, "with_it": 3.63}, "d_band_centre_of_the_bonded_atoms_when_clean_eV": -3.3, "largest_move_of_a_slab_atom_Å": 0.12, "wavenumbers_cm-1": "59i 28 34 38 43 55 60 66 68 81 91 114 133 177 179 212 235 235 236 267 268 275 288 376 403 418 430 470 510 555 565 669 794 826 864 900 903 911 924 925 1006 1010 1077 1107 1118 1124 1150 1157 1249 1294 1315 1329 1342 1349 1349 1351 1369 1370 1407 1425 1427 1431 1432 1441 1443 1447 1450 1453 1461 1490 2878 2913 2927 2939 2941 2945 2960 2992 3005 3008 3012 3013 3013 3014 3017 3018 3092", "structure_Å": "Al1 0.00 0.00 1.82; C2 -0.46 0.02 5.62; H3 0.30 -0.62 6.08; H4 -1.45 -0.33 5.92; H5 -0.32 1.04 6.00; C6 -0.31 0.01 4.13; N7 0.85 0.28 3.50; C8 2.12 0.60 4.14; H9 1.93 0.90 5.18; C10 3.04 -0.63 4.13; H11 2.57 -1.48 4.66; H12 4.00 -0.41 4.62; H13 3.24 -0.95 3.10; C14 2.77 1.77 3.41; H15 3.73 2.04 3.87; H16 2.98 1.51 2.35; H17 2.12 2.66 3.42; N18 -1.26 -0.26 3.22; C19 -2.66 -0.65 3.40; H20 -3.04 -0.75 2.37; C21 -2.81 -2.02 4.06; H22 -2.53 -2.01 5.12; H23 -3.86 -2.34 4.00; H24 -2.20 -2.77 3.54; C25 -3.50 0.45 4.07; H26 -3.24 0.59 5.12; H27 -4.57 0.17 4.02; H28 -3.37 1.40 3.54; Cl29 0.71 -3.02 2.08; Cu(s) 0.02 -0.24 -0.44; Al(s) -0.09 2.25 -0.01; Al(s) 0.50 -2.57 -0.07"}}, "notes": ["Whatever has over nine atoms other than H is in a wider cell than the rest. Each energy is taken against its own cell's clean slab.", "In r²SCAN+rVV10, optB88-vdW, RPBE the top lies below the reactants or the products, so the barrier is only the rise to the higher of those."], "run_times": ["a search for a fragment's poses with the learned potential PET-MAD (125 atoms): 1,126 s on 16 vCPUs (AMD EPYC).", "a search for a step's saddles with the learned potential PET-MAD (125 atoms): 2,056 s on 16 vCPUs (AMD EPYC).", "rev-vdW-DF2 search for a saddle and its ends in our DFT code, with the learned potential PET-MAD choosing the steps, 2 runs (125 atoms): 525 to 1,325 s each on 16 vCPUs (AMD EPYC, Intel Xeon).", "rev-vdW-DF2 relaxation of a slab in our DFT code (96 atoms): 142 s on 16 vCPUs (Intel Xeon).", "rev-vdW-DF2 single point on a slab in our DFT code, with a search for lower electronic states, 3 runs (96 to 125 atoms): 40 to 317 s each on 16 vCPUs (Intel Xeon).", "r²SCAN+rVV10 single point on a slab in our DFT code, with a search for lower electronic states, 2 runs (96 to 125 atoms): 128 to 136 s each on 16 vCPUs (AMD EPYC, Intel Xeon).", "optB88-vdW single point on a slab in our DFT code, with a search for lower electronic states, 2 runs (96 to 125 atoms): 31 to 42 s each on 16 vCPUs (AMD EPYC).", "RPBE single point on a slab in our DFT code, with a search for lower electronic states, 2 runs (96 to 125 atoms): 27 to 57 s each on 16 vCPUs (AMD EPYC, Intel Xeon).", "searches for saddles and their ends with a learned potential, and not DFT (125 atoms): 30 s on one shared H100.", "rev-vdW-DF2 force constants of an adsorbate by finite differences in our DFT code, 5 runs (125 atoms): 586 to 1,310 s each on 16 vCPUs (AMD EPYC, Intel Xeon)."]}